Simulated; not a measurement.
{"formula": "Y2NiIr3", "space_group": "R-3m", "property": "electric field gradients and quadrupole couplings", "method": {"name": "r²SCAN", "program": "our DFT code", "known_error": "These runs use's own PAW data, which differ from the ground state's."}, "notes": ["The gradients are for atoms at rest. Vzz is the tensor's principal value of largest size. A coupling is the size of eQVzz/h, for the isotope's tabulated quadrupole moment Q (Stone, IAEA, INDC(NDS)-0833, 2021).", "Spin–orbit coupling is left out, which can move the gradients at and beside Ir. In our tests it moved some heavy elements' by next to nothing, and Bi's in Bi₂Se₃ by over half."], "caution": "Some of these results are doubtful; see the notes after them.", "values": {"sites": {"Y": {"Vzz_1e21_V_per_m2": -0.66, "asymmetry": 0.0}, "Ni": {"Vzz_1e21_V_per_m2": -0.94, "asymmetry": 0.0, "isotope": "61Ni", "quadrupole_coupling_size_MHz": 3.68, "highest_NQR_line_MHz": 1.84}, "Ir": {"Vzz_1e21_V_per_m2": -23.6, "asymmetry": 0.59, "Vzz_axis": "at 44° to its shortest bond (to Ni)", "isotope": "191Ir", "quadrupole_coupling_size_MHz": 465, "highest_NQR_line_MHz": 246}}}, "structure": {"cell": {"a": 5.362, "c": 12.364}, "sites": [["Y", "6c", 0, 0, 0.374], ["Ni", "3a", 0, 0, 0], ["Ir", "9d", 0.5, 0, 0.5]], "relaxed_in": "r²SCAN", "starting_structure": "a calculated one from the Alexandria database"}, "ground_state": {"method": "r²SCAN", "program": "our DFT code", "energy_above_hull_meV_per_atom": 0, "magnetic_order": "none"}, "notes_on_the_results": {"notes": ["By Löwdin's projections in our DFT code, Ir's d orbitals hold 8.04 electrons, and dxy + dx²−y² − (dxz + dyz)/2 − dz² is +0.23, with z along the axis of Vzz. These counts move charge from anions to cations, so they compare only between sites with like neighbours, and to about 0.03 electron. A positive imbalance makes Vzz more positive, but uneven p orbitals, which aren't counted, often outweigh it.", "The gradient at Ir is less sure than the known error says.", "The gradient at Ni is less sure than the known error says. In our repeats of gradients over 0.3 × 10²¹ V/m² that passed our other checks, our DFT code's and VASP's sizes differed by over a quarter at 17 of 48 sites of Ni, against 4% of the sites of most other elements.", "At Y and Ni, a coarser mesh of k-points may change the gradient by up to a quarter, or by 0.04 × 10²¹ V/m² where it is small."]}, "run_times": {"this_property": ["Our DFT code, r²SCAN single point with electric field gradients (6 atoms, 16×16×16 k-mesh): 3.5 min on 4 vCPUs (Intel Xeon).", "Our DFT code, r²SCAN single point with electric field gradients on a coarser k-mesh as a check (6 atoms, 13×13×13 k-mesh): 27 s on 4 vCPUs (Intel Xeon).", "Our DFT code, r²SCAN single point (6 atoms, 1,024 k-points): 18 s on 4 vCPUs (AMD EPYC).", "Together these used 17 vCPU-minutes."]}}